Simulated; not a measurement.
{"formula": "Sb16Se21S3", "space_group": "P-1", "property": "surface energy and band edges", "of": {"face": "(0 0 1)", "terminations": ["3 Se, with S at 0.15 Å and 4 Sb at 0.80 Å beneath it as cut", "4 Se, with 4 Sb at 0.80 Å beneath it as cut"]}, "method": {"name": "r²SCAN+rVV10 on a slab, with HSE06 for the band edges that are marked so", "program": "dft", "known_error": "In our tests on ten faces, ionisation energies were on average 0.4 eV off in HSE06 and 0.8 in r²SCAN, and up to 1.1 and 1.7 too low (MgO), and seven faces' affinities 0.3 and 0.4 eV off on average, and up to 0.9 and 1.2; the surface energy is untested."}, "notes": ["Layers, chains or molecules can stay where the learned potential left them, with forces under the limit, so the outer atoms' moves are unsure.", "The cut breaks no bond between nearest neighbours.", "The slab's two sides differ, so its energy and stress are their means, and any pair of numbers is in the order of the terminations.", "The slab is bare and stoichiometric. A learned potential (PET-OMat) chose its cut and starting positions, from which r²SCAN+rVV10 relaxed it, with its middle held. A reconstruction may have been missed.", "The values leave out spin–orbit coupling.", "The remaining notes are on the crystal's structure and ground state.", "Without spin–orbit coupling, a narrow gap in r²SCAN+rVV10 of a compound of Sb, Te, Hg or Tl can be too wide as well as too narrow."], "values": {"mean_surface_energy_J_per_m2": 0.21, "ionisation_energy_eV": [5.35, 5.32], "electron_affinity_eV": [4.18, 4.16], "ionisation_energy_hse06_eV": [5.52, 5.49], "electron_affinity_hse06_eV": [4.04, 4.02], "mean_tensile_surface_stress_averaged_over_directions_N_per_m": 0.2, "outer_atoms_move_out_from_slab_middle_A": [{"Se": 0.05}, {"Se": 0.05}]}, "structure": {"cell": {"a": 14.046, "b": 14.048, "c": 14.379, "alpha": 108.29, "beta": 108.12, "gamma": 111.15}, "sites": [["Sb", "2i", 0.0374, 0.3669, 0.0291], ["Sb", "2i", 0.1047, 0.6399, 0.361], ["Sb", "2i", 0.1174, 0.1548, 0.1432], ["Sb", "2i", 0.1166, 0.2883, 0.5305], ["Sb", "2i", 0.1318, 0.0984, 0.8561], ["Sb", "2i", 0.1358, 0.9582, 0.4696], ["Sb", "2i", 0.155, 0.6147, 0.6472], ["Sb", "2i", 0.2123, 0.8844, 0.9696], ["Sb", "2i", 0.2896, 0.6173, 0.032], ["Sb", "2i", 0.3429, 0.8817, 0.358], ["Sb", "2i", 0.3628, 0.3984, 0.1414], ["Sb", "2i", 0.3682, 0.5397, 0.5307], ["Sb", "2i", 0.3833, 0.2131, 0.4689], ["Sb", "2i", 0.3842, 0.3445, 0.8531], ["Sb", "2i", 0.4035, 0.8698, 0.6456], ["Sb", "2i", 0.4604, 0.133, 0.97], ["Se", "2i", 0.0305, 0.9, 0.054], ["Se", "2i", 0.053, 0.8621, 0.7908], ["Se", "2i", 0.0972, 0.1549, 0.6286], ["Se", "2i", 0.0987, 0.6536, 0.8735], ["Se", "2i", 0.1016, 0.4743, 0.447], ["Se", "2i", 0.1381, 0.4453, 0.7101], ["Se", "2i", 0.148, 0.7811, 0.5556], ["Se", "2i", 0.1538, 0.0962, 0.3726], ["Se", "2i", 0.1534, 0.6006, 0.1298], ["Se", "2i", 0.1952, 0.3899, 0.2097], ["Se", "2i", 0.2206, 0.3514, 0.9453], ["Se", "2i", 0.3025, 0.1098, 0.7896], ["Se", "2i", 0.3459, 0.8998, 0.871], ["Se", "2i", 0.3509, 0.4056, 0.6268], ["Se", "2i", 0.3623, 0.0532, 0.2909], ["Se", "2i", 0.3904, 0.6977, 0.7104], ["Se", "2i", 0.3989, 0.3458, 0.369], ["Se", "2i", 0.4028, 0.0328, 0.5559], ["Se", "2i", 0.4059, 0.8506, 0.1272], ["Se", "2i", 0.4451, 0.638, 0.2116], ["Se", "2i", 0.4721, 0.6016, 0.9486], ["S", "2i", 0.1203, 0.8086, 0.3025], ["S", "2i", 0.2683, 0.1525, 0.0448], ["S", "2i", 0.3462, 0.7323, 0.4548]], "relaxed_in": "r²SCAN+rVV10", "starting_structure": "an ordered model of a disordered alloy, made by putting other elements into a structure from the Materials Project or the Crystallography Open Database and relaxing it with the learned potential PET-OMat", "slab": {"atoms": 160, "thickness_A": 24.0, "surface_cell": {"a": 14.05, "b": 14.05, "gamma": 111.1}}}, "ground_state": {"method": "r²SCAN+rVV10", "program": "dft", "energy_above_hull_meV_per_atom": 2, "magnetic_order": "none"}, "run_times": {"this_property": ["The learned potential PET-OMat, first guess at the structure, which DFT may not use (80 atoms): 12 s on 4 vCPUs (AMD EPYC).", "The learned potential PET-OMat, screening and relaxations of candidate slabs, 6 runs: from 10 s (at most 128 atoms) to 11 min (at most 181 atoms, 8 faces) on 16 vCPUs (AMD EPYC), summing to 24 min.", "r²SCAN+rVV10 single point, 11 runs: from 22 s (80 atoms, 1 k-point, cell with vacuum) to 14 min (240 atoms, 4 k-points, cell with vacuum) on 16 vCPUs, summing to 52 min.", "r²SCAN+rVV10 relaxation in a fixed cell, 5 runs (cell with vacuum): from 2.1 min (80 atoms, 4 k-points, 6 steps) to 8.0 min (240 atoms, 2 k-points, 8 steps) on 16 vCPUs (AMD EPYC), summing to 27 min.", "r²SCAN+rVV10 relaxation in a fixed cell (240 atoms, 2 k-points, cell with vacuum, 8 steps): 6.8 min on 32 vCPUs (Intel Xeon).", "r²SCAN+rVV10 single point with band energies, 4 runs: from 33 s (80 atoms, 4 k-points, bands at 1 k-point) to 25 min (240 atoms, 4 k-points, bands at 14 k-points, cell with vacuum) on 16 vCPUs (AMD EPYC), summing to 39 min.", "r²SCAN+rVV10 single point with band energies (240 atoms, 4 k-points, bands at 10 k-points, cell with vacuum): 17 min on 32 vCPUs (Intel Xeon).", "HSE06 single point with band energies (80 atoms, 4 k-points, bands at 3 k-points): 5.3 min on 32 vCPUs (AMD EPYC).", "HSE06 single point (80 atoms, 1 k-point, cell with vacuum): 7.0 min on 16 vCPUs (AMD EPYC).", "Together these used 55 vCPU-hours.", "These runs were for 3 cuts of its faces together."]}}